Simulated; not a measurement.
{"formula": "ZrSnTe4", "space_group": "Cmc2_1", "property": "band gap under pressure", "method": {"name": "r²SCAN+rVV10, from cells of slightly less and more volume with the shape and atoms relaxed, at 0 K", "program": "dft", "known_error": "In our tests of r²SCAN on nine mostly stiff crystals without moments, the gap's dE/d ln V was on average 1.0 eV from the measured one and its dE/dP 7 meV per GPa, though a soft crystal's error per GPa can be many times that."}, "notes": ["Its molecules, chains or layers are only weakly bound to one another, so the modulus, and any slope per GPa, is rough.", "The slopes leave out spin–orbit coupling, which can change them."], "caution": "The crystal's structure or ground state is in some doubt; see the notes after the results.", "structure": {"cell": {"a": 4.075, "b": 16.439, "c": 11.46}, "sites": [["Zr", "4a", 0, 0.1497, 0], ["Sn", "4a", 0, 0.2754, 0.1899], ["Te", "4a", 0, 0.1099, 0.7364], ["Te", "4a", 0, 0.2256, 0.4306], ["Te", "4a", 0, 0.4, 0.6811], ["Te", "4a", 0, 0.4821, 0.4737]], "relaxed_in": "r²SCAN+rVV10", "starting_structure": "a calculated one, made by putting other elements into a structure from the Materials Project or the Crystallography Open Database and relaxing it with the learned potential PET-OMat"}, "values": {"gap_slope_with_pressure_meV_per_GPa": -81.6, "gap_slope_with_log_volume_eV": 1.88, "least_direct_gap_slope_with_log_volume_eV": 2.59, "hydrostatic_bulk_modulus_GPa": 23.1}, "ground_state": {"method": "r²SCAN+rVV10", "program": "dft", "energy_above_hull_meV_per_atom": 5, "band_gap_eV": 0.35, "band_gap_with_spin_orbit_eV": 0.25, "magnetic_order": "none"}, "notes_on_the_results": {"notes": ["With 1% less and more volume (steps of 0.01 in ln V), and the shape and atoms relaxed, the pressure changes by +0.24 and −0.22 GPa, which is a bulk modulus of 23.1 GPa. Each 1% of volume changes a by 0.14%, b by 0.67% and c by 0.19%.", "The r²SCAN+rVV10 gap changes by −19 meV when squeezed and by +19 meV when stretched, so dE/d ln V is 1.88 eV and dE/dP is −81.6 meV per GPa.", "The least direct gap changes by −27 meV when squeezed and by +25 meV when stretched, so its dE/d ln V is 2.59 eV and its dE/dP is −112.3 meV per GPa.", "The remaining notes are on the crystal's structure and ground state.", "In r²SCAN+rVV10, a gap as narrow as this crystal's is often half the real one, or less."]}, "run_times": {"this_property": ["r²SCAN+rVV10 relaxation in a fixed cell, 6 runs (12 atoms, 120 k-points): from 12 s (1 step) to 32 s (5 steps) on 16 vCPUs (AMD EPYC), summing to 2.2 min.", "r²SCAN+rVV10 single point with band energies, 3 runs (12 atoms, 81 k-points): from 15 s (bands at 54 k-points) to 18 s (bands at 55 k-points) on 16 vCPUs (AMD EPYC), summing to 49 s.", "Together these used 49 vCPU-minutes."]}}